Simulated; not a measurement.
{"property": "hyperfine couplings of a paramagnetic defect, as ESR and ENDOR would see them", "host": "silicon", "formula": "Si", "defect": "Au on a site of Si next to an interstitial Li", "symbol": "Au_Si–Li_i", "charge": -1, "spin_S": "1/2", "method": "Every coupling is calculated by DFT, and not measured, in the plane-wave PAW program VASP 6.6.1 (a patched build), with the tensors as in Szász, Hornos, Marsman and Gali (Phys. Rev. B 88, 075202). Each is under its method's name: the screened hybrid HSE06; DD-PBE0, an unscreened hybrid with a share of 1/ε∞ = 0.089 of exact exchange (with ε∞ from HSE06 in our DFT code); the meta-GGA r²SCAN; or the GGA PBEsol. With less exact exchange a trapped carrier tends to spread further. The cell has 216 sites, on r²SCAN's lattice from our DFT code, with the Γ point alone, a cutoff of 435 eV and the PAW files Au, Li_sv_GW and Si_GW. The starting structure and the spin came from an earlier search over sites, shapes and spins, in r²SCAN and HSE06 in our DFT code. HSE06 relaxed it at that spin, aiming at forces under 0.05 eV/Å. Each method was then made self-consistent at that one structure and spin, from HSE06's orbitals. To show the one k-point's error, which is probably smaller in the hybrids, PBEsol was also run on a 2×2×2 Monkhorst–Pack mesh. The contact term includes VASP's perturbative term for the core's polarisation at Au, which VASP finds with a GGA's potential in every method. It leaves out the frozen core's polarisation at Si. No quadrupole coupling is given for Au, as the field gradient there depends too much on the PAW file or on spin–orbit coupling. The calculation is scalar-relativistic, with no spin–orbit coupling, and so has no g shift and no orbital term. It has no vibrations either. Nuclear spins, moments and abundances are from EasySpin's table, after Stone (IAEA INDC(NDS)-0658 and 0650).", "lab_check": "For transition-metal guests' own nuclei, the method missed its check against 28 measured couplings: HSE06's median error in a coupling's size was 39%, with 8 within 30%. DD-PBE0's was 39%, r²SCAN's 51% and PBEsol's 48%. Even the 16 d³ and d⁵ ions of V to Fe, which have little orbital moment, were all too small in size in HSE06, by 30 to 57%. The 5 d⁷ and d⁸ ions of Co, Ni and Cu, whose orbital term is left out, were all too large, by 15 to 216%. For nuclei other than transition-metal guests' own, the method passed its check against 73 measured couplings of 45 centres: HSE06's median error in a coupling's size was 7%, with 65 within 30%. DD-PBE0's was 7%, r²SCAN's 10% and PBEsol's 19%. HSE06's median error in 16 measured quadrupole couplings' sizes was 8%, and 58 of 71 centres had the point group of their source's model. Signs weren't checked, and many of the measured values were read from abstracts or from others' tables. Another 8 measured centres have no finished calculation.", "known_error": "In tests in HSE06 on a few centres, the largest coupling of the atom with the most spin changed by up to 7% in a cell twice as large (5 centres, in SiC, AlN, Si₃N₄ and HfO₂), by up to 3% with a higher cutoff and finer grids (9 centres), and by under 1% when relaxed further (10). In the first two of those tests, weaker couplings changed by up to 11% and 6%. All of those were at the Γ point. For five more centres in smaller cells of InGaZnO₄, In₂O₃ and ZnO, three of them at a mean-value point, the higher cutoff and finer grids changed none by over 4%. In narrower gaps the spin reaches further, and the errors are larger: for Se⁺ in Si, in PBEsol, 512 sites on a mesh changed the nearest Si's coupling by about 20%, and a weaker one by over a factor of two. Each PAW file was tested on a few small radicals or free ions, against all-electron X2C in PySCF in the same functional, with the coupling's operator by our own code. Each isotope below has VASP's error in a for the worst test with s-like spin, and for the worst with pure p or d spin, whose a comes from polarisation alone, where there was such a test. Those errors are percentages of the all-electron HSE06 value, and a positive one lies on the side away from zero. With p or d spin, much of r²SCAN's and PBEsol's difference from HSE06 in a is this error in the core's treatment, so b and the atoms' spins compare the functionals more fairly. The field gradients weren't tested in that way. Quadrupole couplings of B, Zn, Ga, Ge and In may be somewhat off. Searching 61 defects again, with three times the random moves, found a lower state at 7 of their 183 stable charges (4%).", "definitions": "Couplings are for H = S·A·I, with the state's whole spin S, and include the sign of the isotope's magnetic moment. The isotropic part a is the contact term. The axial part b is half of the dipolar principal value of largest size, so an axial tensor has a + 2b along its axis and a − b across it. At g = 2, 28.0 MHz splits a line by 1 mT. Vzz is the electric field gradient's principal value of largest size, and η is |Vxx − Vyy|/|Vzz|. In the methods other than HSE06, b and Vzz are from the principal values whose axes lie nearest to HSE06's. An atom's spin is the net spin, in electrons, of all the space that is nearer to it than to any other atom, so a vacancy's is shared among its neighbours. The parts by angular momentum are those within its PAW sphere, which misses much of a diffuse orbital and can take in some of a neighbour's. Places are in Å from the defect's middle. They and the axes are in the Cartesian frame of the primitive cell below. A small v is a vacancy.", "notes": ["In PBEsol and PBEsol on the mesh the spin has clearly less symmetry than the point group given, so the values there are means over unlike nuclei or directions.", "Spin lies in the d shell of Au. Except in high-spin d⁵ and octahedral d³, the missing orbital term can change its couplings by up to a factor of three, or even their sign.", "The quadrupole coupling of Li may be somewhat too large. "], "structure_in_HSE06": {"in_words": "One Li lies between the sites, with 1 Au at 2.44 Å and 9 Si at 2.47 to 2.78 Å. One Au lies on a 4-fold site of Si, with 4 Si at 2.35 to 2.44 Å and 1 Li at 2.44 Å. Those two atoms are 2.44 Å apart.", "atoms_as_element_x_y_z_spin": ["Li 0.71 0.69 -0.71 0.02", "Au -0.71 -0.69 0.71 0.19", "Si -2.02 -2.13 2.03 0.01", "Si -1.98 0.67 -0.82 0.05", "Si 0.83 0.66 1.98 0.05", "Si 0.75 -2.02 -0.72 0.25", "Si -0.69 2.10 -2.17 0.00", "Si 2.18 2.10 0.69 0.00", "Si 2.15 -0.73 -2.14 0.02", "Si 0.75 3.40 -0.74 0.00", "Si 0.75 0.69 -3.47 0.00", "Si 3.49 0.69 -0.74 0.00"]}, "spin_on_all_atoms_by_element": {"HSE06": {"Au": 0.19, "Li": 0.02, "Si": 0.8}, "DD-PBE0": {"Au": 0.18, "Li": 0.02, "Si": 0.81}, "r²SCAN": {"Au": 0.18, "Li": 0.01, "Si": 0.81}, "PBEsol": {"Au": 0.15, "Li": 0.02, "Si": 0.83}, "PBEsol on the mesh": {"Au": 0.16, "Li": 0.02, "Si": 0.83}}, "isotopes": {"¹⁹⁷Au": {"I": "3/2", "γ/2π_MHz/T": 0.741, "Q_barn": 0.547, "natural_abundance_percent": 100.0, "tests_on_radicals": {"with pure d spin": {"all_electron_a_in_HSE06_MHz": -179, "VASP's_error_percent": {"HSE06": -9, "PBEsol": 14}}, "with s-like spin": {"all_electron_a_in_HSE06_MHz": 2786, "VASP's_error_percent": {"HSE06": 5, "r²SCAN": 8, "PBEsol": 12}}, "VASP's_error_in_b_in_HSE06_percent": 25}}, "⁷Li": {"I": "3/2", "γ/2π_MHz/T": 16.548, "Q_barn": -0.04, "natural_abundance_percent": 92.41, "tests_on_radicals": {"with s-like spin": {"all_electron_a_in_HSE06_MHz": 385, "VASP's_error_percent": {"HSE06": -5, "r²SCAN": -7, "PBEsol": -4}}}}, "²⁹Si": {"I": "1/2", "γ/2π_MHz/T": -8.465, "natural_abundance_percent": 4.6832, "tests_on_radicals": {"with s-like spin": {"all_electron_a_in_HSE06_MHz": -416, "VASP's_error_percent": {"HSE06": 1, "r²SCAN": -5, "PBEsol": 2}}, "with pure p spin": {"all_electron_a_in_HSE06_MHz": -145, "VASP's_error_percent": {"HSE06": 3, "r²SCAN": -15, "PBEsol": 8}}, "VASP's_error_in_b_in_HSE06_percent": -1}}}, "about_the_shells": "No symmetry was imposed on the runs. The approximate point group has those of the crystal's operations that keep the nearby atoms within 0.07 Å (0.2 Å in a flexible network, if its bonds match), and the main spins and their couplings within 15%, in HSE06 or on a mesh if one was run. Spins and tensors are averaged over it, since the supercell and its k-point often have less symmetry than the defect. Where they split like nuclei by more than that, the group found is too low. A shell is the nuclei of one element that lie about as far from the defect's middle and whose principal values match within about 5% of the largest, by symmetry or by chance. Its values are their mean, and its place, neighbours and axis are those of one of them. Only the defect's own atoms, those with the most spin and the most strongly coupled are given, and none that lies nearly as close to the defect's image in the next cell. The values are for one frozen structure, whose spin can be gathered on fewer atoms than ESR finds. A real centre that hops or tunnels between like distortions shows their average, and one on another of the host's sites may differ. This centre's point group is instead that of a tighter relaxation in our DFT code. Its atoms' places here fit that group too, but its main spins or their tensors depart from it by over 15%, so their means are rougher than usual.", "approximate_point_group": "Cs", "shells": [{"nucleus": "¹⁹⁷Au", "count": 1, "role": "the defect's own", "place_Å": "-0.71 -0.69 0.71", "from_the_nearest_atom_with_the_most_spin_Å": 2.44, "neighbours": "4 Si at 2.35 to 2.44 Å and 1 Li at 2.44 Å", "spin_on_each_atom": {"HSE06": 0.189, "DD-PBE0": 0.176, "r²SCAN": 0.178, "PBEsol": 0.153, "PBEsol on the mesh": 0.157}, "spin_in_its_sphere_in_HSE06": {"s": -0.001, "p": 0.071, "d": 0.061}, "isotropic_a_MHz": {"HSE06": -21.5, "DD-PBE0": -13.7, "r²SCAN": -19.9, "PBEsol": -3.95, "PBEsol on the mesh": -5.35}, "core's_part_of_a_in_HSE06_MHz": -8.72, "axial_b_MHz": {"HSE06": 18.0, "DD-PBE0": 16.5, "r²SCAN": 17.0, "PBEsol": 14.1, "PBEsol on the mesh": 11.3}, "principal_values_in_HSE06_MHz": [-40.7, -38.5, 14.5], "axis_of_b_in_HSE06": "-0.51 0.69 0.51"}, {"nucleus": "⁷Li", "count": 1, "role": "the defect's own", "place_Å": "0.71 0.69 -0.71", "from_the_nearest_atom_with_the_most_spin_Å": 2.71, "neighbours": "1 Au at 2.44 Å and 9 Si at 2.47 to 2.78 Å", "spin_on_each_atom": {"HSE06": 0.016, "DD-PBE0": 0.017, "r²SCAN": 0.015, "PBEsol": 0.016, "PBEsol on the mesh": 0.016}, "spin_in_its_sphere_in_HSE06": {"p": 0.001}, "isotropic_a_MHz": {"HSE06": -1.23, "DD-PBE0": -0.7, "PBEsol": -0.48, "PBEsol on the mesh": -0.49}, "axial_b_MHz": {"HSE06": 0.54, "DD-PBE0": 0.48, "r²SCAN": 0.51, "PBEsol": 0.39, "PBEsol on the mesh": 0.3}, "principal_values_in_HSE06_MHz": [-2.3, -1.25, -0.15], "quadrupole_coupling_eQVzz/h_MHz": {"HSE06": 0.14, "DD-PBE0": 0.14, "r²SCAN": 0.14, "PBEsol": 0.13, "PBEsol on the mesh": 0.12}}, {"nucleus": "²⁹Si", "count": 1, "role": "the one with the most spin in HSE06", "place_Å": "0.75 -2.02 -0.72", "neighbours": "3 Si at 2.34 to 2.37 Å, 1 Au at 2.44 Å and 1 Li at 2.71 Å", "spin_on_each_atom": {"HSE06": 0.251, "DD-PBE0": 0.226, "r²SCAN": 0.242, "PBEsol": 0.189, "PBEsol on the mesh": 0.167}, "spin_in_its_sphere_in_HSE06": {"s": 0.021, "p": 0.095}, "isotropic_a_MHz": {"HSE06": -181, "DD-PBE0": -153, "r²SCAN": -172, "PBEsol": -120, "PBEsol on the mesh": -112}, "axial_b_MHz": {"HSE06": -30.1, "DD-PBE0": -27.2, "r²SCAN": -28.5, "PBEsol": -23.0, "PBEsol on the mesh": -19.5}, "principal_values_in_HSE06_MHz": [-242, -152, -151], "axis_of_b_in_HSE06": "-0.56 0.61 0.56"}, {"nucleus": "²⁹Si", "count": 2, "place_Å": "-0.57 2.01 3.31", "from_the_nearest_atom_with_the_most_spin_Å": 5.85, "neighbours": "4 Si at 2.36 to 2.37 Å", "spin_on_each_atom": {"HSE06": 0.034, "DD-PBE0": 0.034, "r²SCAN": 0.033, "PBEsol": 0.032, "PBEsol on the mesh": 0.03}, "spin_in_its_sphere_in_HSE06": {"s": 0.003, "p": 0.01, "d": 0.002}, "isotropic_a_MHz": {"HSE06": -23.5, "DD-PBE0": -21.2, "r²SCAN": -24.6, "PBEsol": -18.3, "PBEsol on the mesh": -19.6}, "axial_b_MHz": {"HSE06": -3.7, "DD-PBE0": -3.59, "r²SCAN": -3.64, "PBEsol": -3.22, "PBEsol on the mesh": -2.85}, "principal_values_in_HSE06_MHz": [-30.9, -20.4, -19.3], "axis_of_b_in_HSE06": "0.61 -0.56 -0.56"}, {"nucleus": "²⁹Si", "count": 2, "place_Å": "3.47 -4.76 -0.73", "from_the_nearest_atom_with_the_most_spin_Å": 3.86, "neighbours": "4 Si at 2.36 Å", "spin_on_each_atom": {"HSE06": 0.028, "DD-PBE0": 0.028, "r²SCAN": 0.029, "PBEsol": 0.027, "PBEsol on the mesh": 0.025}, "spin_in_its_sphere_in_HSE06": {"s": 0.003, "p": 0.011, "d": 0.001}, "isotropic_a_MHz": {"HSE06": -22.9, "DD-PBE0": -21.8, "r²SCAN": -26.0, "PBEsol": -21.3, "PBEsol on the mesh": -21.2}, "axial_b_MHz": {"HSE06": -3.74, "DD-PBE0": -3.75, "r²SCAN": -3.84, "PBEsol": -3.58, "PBEsol on the mesh": -3.06}, "principal_values_in_HSE06_MHz": [-30.4, -19.5, -18.9], "axis_of_b_in_HSE06": "-0.58 0.59 0.56"}, {"nucleus": "²⁹Si", "count": 2, "caution": "Some of these results are doubtful; see the notes after them.", "place_Å": "-1.98 0.67 -0.82", "from_the_nearest_atom_with_the_most_spin_Å": 3.84, "neighbours": "3 Si at 2.32 to 2.36 Å, 1 Au at 2.41 Å and 1 Li at 2.69 Å", "spin_on_each_atom": {"HSE06": 0.054, "DD-PBE0": 0.053, "r²SCAN": 0.052, "PBEsol": 0.05, "PBEsol on the mesh": 0.06}, "spin_in_its_sphere_in_HSE06": {"s": 0.003, "p": 0.017, "d": 0.003}, "isotropic_a_MHz": {"HSE06": -18.4, "DD-PBE0": -15.2, "r²SCAN": -16.9, "PBEsol": -12.3, "PBEsol on the mesh": -22.3}, "axial_b_MHz": {"HSE06": -5.73, "DD-PBE0": -5.56, "r²SCAN": -5.52, "PBEsol": -5.2, "PBEsol on the mesh": -6.2}, "principal_values_in_HSE06_MHz": [-29.9, -13.1, -12.2], "axis_of_b_in_HSE06": "-0.63 0.67 -0.39", "notes_on_the_results": {"caution": ["Between the one k-point and the mesh, PBEsol differs by over a third in this shell's largest hyperfine coupling, so every method is rough there."]}}, {"nucleus": "²⁹Si", "count": 1, "place_Å": "-3.34 -0.72 3.35", "from_the_nearest_atom_with_the_most_spin_Å": 5.92, "neighbours": "4 Si at 2.33 to 2.36 Å", "spin_on_each_atom": {"HSE06": 0.027, "DD-PBE0": 0.026, "r²SCAN": 0.028, "PBEsol": 0.025, "PBEsol on the mesh": 0.023}, "spin_in_its_sphere_in_HSE06": {"s": 0.002, "p": 0.01, "d": 0.001}, "isotropic_a_MHz": {"HSE06": -21.2, "DD-PBE0": -19.0, "r²SCAN": -23.9, "PBEsol": -15.8, "PBEsol on the mesh": -16.8}, "axial_b_MHz": {"HSE06": -3.51, "DD-PBE0": -3.46, "r²SCAN": -3.68, "PBEsol": -3.22, "PBEsol on the mesh": -2.77}, "principal_values_in_HSE06_MHz": [-28.3, -18.0, -17.5], "axis_of_b_in_HSE06": "-0.55 0.63 0.55"}, {"nucleus": "²⁹Si", "count": 1, "place_Å": "3.51 -2.06 -3.50", "from_the_nearest_atom_with_the_most_spin_Å": 3.91, "neighbours": "4 Si at 2.34 to 2.36 Å", "spin_on_each_atom": {"HSE06": 0.026, "DD-PBE0": 0.025, "r²SCAN": 0.027, "PBEsol": 0.024, "PBEsol on the mesh": 0.021}, "spin_in_its_sphere_in_HSE06": {"s": 0.002, "p": 0.01, "d": 0.001}, "isotropic_a_MHz": {"HSE06": -18.3, "DD-PBE0": -17.4, "r²SCAN": -21.2, "PBEsol": -17.1, "PBEsol on the mesh": -15.4}, "axial_b_MHz": {"HSE06": -3.59, "DD-PBE0": -3.54, "r²SCAN": -3.68, "PBEsol": -3.33, "PBEsol on the mesh": -2.74}, "principal_values_in_HSE06_MHz": [-25.5, -15.0, -14.5], "axis_of_b_in_HSE06": "0.58 -0.56 -0.58"}], "agreement_between_methods": {"about": "Each is against HSE06. The overlap is 1 − Σ|s − s′|/Σ(|s| + |s′|) over all atoms, and is 1 where their spins are the same. The counts and the mean are over the shells above that have a principal value of 5 MHz or more in HSE06, and the mean is of the changes' sizes, in the principal value whose axis lies nearest to that of HSE06's largest.", "DD-PBE0": {"overlap_of_the_atoms'_spins": 0.96, "shells_with_the_same_sign_of_a": "7 of 7", "same_strongest_shell": true, "mean_change_in_the_largest_principal_value_percent": 11}, "r²SCAN": {"overlap_of_the_atoms'_spins": 0.96, "shells_with_the_same_sign_of_a": "7 of 7", "same_strongest_shell": true, "mean_change_in_the_largest_principal_value_percent": 8}, "PBEsol": {"overlap_of_the_atoms'_spins": 0.88, "shells_with_the_same_sign_of_a": "7 of 7", "same_strongest_shell": true, "mean_change_in_the_largest_principal_value_percent": 23}}, "host_crystal": {"space_group": "Fd-3m", "primitive_cell_Å": ["0.0000 2.7221 -2.7221", "-2.7221 -2.7221 0.0000", "0.0000 2.7221 2.7221"], "supercell_matrix": [[-3, -6, -3], [-3, 0, 3], [-3, 0, -3]], "nearest_image_Å": 16.3}, "run_times": ["a rough start in PBEsol or PBEsol+U, an HSE06 relaxation, and the couplings in HSE06 and then in the three other methods, and in PBEsol on a mesh, in VASP (217 atoms): 12,235 s on 32 vCPUs (Intel Xeon)."]}